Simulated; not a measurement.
{"series": "Permittivity and gap: rutile TiO₂ with 2 Ga for Ti and 1 O vacancy in 8 formula units, in the lowest arrangement found, as a (hkl) film clamped to the lattice of IrO₂", "what_changes": "the film's plane", "about": "These values are gathered from the members' own records, and the series may have further members that aren't given here. A pair of members is compared in the methods that have both. The methods disagree on it if two put it in opposite orders, each by more than any stated margin, and it's otherwise too close to tell if one is within that margin. Signs are counted likewise. A percentage is null where the mean size is within the margin. Agreement between methods doesn't show that they're right.", "quantities": [{"quantity": "1000 over the static permittivity normal to the film", "methods_and_checks": ["DFT in VASP at 0 K, in small ordered cells, from structures that the learned potential PET-MAD proposed. Each functional has its own relaxations. A ferroelectric cell's permittivity is that of one frozen domain. So a dopant or strain that makes it more polar can lower it here, and yet raise it at room temperature, by bringing the Curie point nearer. No such permittivity has a check against measurements. Of the checks against measurements that bear on such cells, r²SCAN+rVV10 passed 1 and missed 4, as the members' records say. It missed the check of changes with doping and alloying. A doped cell is one arrangement in one shape of cell, either of which can decide the sign of a change. Undoped rutile TiO₂ is much too soft here. Its permittivity in r²SCAN+rVV10 is about 270 along a and 440 along c, against a measured 90 and 167 at room temperature, and 115 and 251 at 4 K (Samara and Peercy). So it probably turns polar too readily with strain or dopants. In PBEsol even the stress-free crystal distorts, by its vibration at (½, ½, ¼), which the real one doesn't."], "members": [{"member": "(101)", "note": "As the cell repeats, its added Ga atoms form endless rows of sites under 4.7 Å apart. By formal charges, its ions' shifts give a polarisation in µC/cm² of 11.1 in r²SCAN+rVV10, 11.9 in PBEsol and 11.4 in the LDA. Since the film keeps the shear of its dopants' order, lengths in its plane differ by up to 1.3% in r²SCAN+rVV10 from those of an unsheared film on that electrode, whose permittivity could differ by tens of percent. Its own record lists a doubt.", "r²SCAN+rVV10": 13.4, "PBEsol": 11.8, "LDA": 13.1}, {"member": "(110)", "note": "As the cell repeats, its added Ga atoms form endless rows of sites under 4.7 Å apart. By formal charges, its ions' shifts give a polarisation in µC/cm² of 17.7 in r²SCAN+rVV10, 19.6 in PBEsol and 18.5 in the LDA. Since the film keeps the shear of its dopants' order, lengths in its plane differ by up to 1.6% in r²SCAN+rVV10 from those of an unsheared film on that electrode, whose permittivity could differ by tens of percent. Its own record lists a doubt.", "r²SCAN+rVV10": 12.9, "PBEsol": 12.5, "LDA": 13.8}], "agreement": {"margin": 0.4, "all methods": {"on_each_member's_sign": {"agree": 2, "disagree": 0}, "on_each_pair's_order": {"agree": 0, "disagree": 1}}, "PBEsol against r²SCAN+rVV10": {"on_each_member's_sign": {"agree": 2, "disagree": 0}, "on_each_pair's_order": {"agree": 0, "disagree": 1}, "mean_difference": -1.0, "mean_absolute_difference_as_percent_of_the_mean_size": 7.6, "mean_absolute_difference_in_changes_between_members_as_percent_of_their_mean_size": 240.0}, "LDA against r²SCAN+rVV10": {"on_each_member's_sign": {"agree": 2, "disagree": 0}, "on_each_pair's_order": {"agree": 0, "disagree": 1}, "mean_difference": 0.3, "mean_absolute_difference_as_percent_of_the_mean_size": 4.6, "mean_absolute_difference_in_changes_between_members_as_percent_of_their_mean_size": 240.0}}}, {"quantity": "1000 over the mean static permittivity", "methods_and_checks": ["DFT in VASP at 0 K, in small ordered cells, from structures that the learned potential PET-MAD proposed. Each functional has its own relaxations. A ferroelectric cell's permittivity is that of one frozen domain. So a dopant or strain that makes it more polar can lower it here, and yet raise it at room temperature, by bringing the Curie point nearer. No such permittivity has a check against measurements. Of the checks against measurements that bear on such cells, r²SCAN+rVV10 passed 1 and missed 4, as the members' records say. It missed the check of changes with doping and alloying. A doped cell is one arrangement in one shape of cell, either of which can decide the sign of a change. Undoped rutile TiO₂ is much too soft here. Its permittivity in r²SCAN+rVV10 is about 270 along a and 440 along c, against a measured 90 and 167 at room temperature, and 115 and 251 at 4 K (Samara and Peercy). So it probably turns polar too readily with strain or dopants. In PBEsol even the stress-free crystal distorts, by its vibration at (½, ½, ¼), which the real one doesn't."], "members": [{"member": "(101)", "note": "As the cell repeats, its added Ga atoms form endless rows of sites under 4.7 Å apart. By formal charges, its ions' shifts give a polarisation in µC/cm² of 11.1 in r²SCAN+rVV10, 11.9 in PBEsol and 11.4 in the LDA. Since the film keeps the shear of its dopants' order, lengths in its plane differ by up to 1.3% in r²SCAN+rVV10 from those of an unsheared film on that electrode, whose permittivity could differ by tens of percent. Its own record lists a doubt.", "r²SCAN+rVV10": 13.0, "PBEsol": 12.0, "LDA": 12.4}, {"member": "(110)", "note": "As the cell repeats, its added Ga atoms form endless rows of sites under 4.7 Å apart. By formal charges, its ions' shifts give a polarisation in µC/cm² of 17.7 in r²SCAN+rVV10, 19.6 in PBEsol and 18.5 in the LDA. Since the film keeps the shear of its dopants' order, lengths in its plane differ by up to 1.6% in r²SCAN+rVV10 from those of an unsheared film on that electrode, whose permittivity could differ by tens of percent. Its own record lists a doubt.", "r²SCAN+rVV10": 12.6, "PBEsol": 12.7, "LDA": 13.3}], "agreement": {"margin": 0.4, "all methods": {"on_each_member's_sign": {"agree": 2, "disagree": 0}, "on_each_pair's_order": {"agree": 0, "disagree": 0, "too_close_to_tell": 1}}, "PBEsol against r²SCAN+rVV10": {"on_each_member's_sign": {"agree": 2, "disagree": 0}, "on_each_pair's_order": {"agree": 0, "disagree": 0, "too_close_to_tell": 1}, "mean_difference": -0.45, "mean_absolute_difference_as_percent_of_the_mean_size": 4.3, "mean_absolute_difference_in_changes_between_members_as_percent_of_their_mean_size": 275.0}, "LDA against r²SCAN+rVV10": {"on_each_member's_sign": {"agree": 2, "disagree": 0}, "on_each_pair's_order": {"agree": 0, "disagree": 0, "too_close_to_tell": 1}, "mean_difference": 0.05, "mean_absolute_difference_as_percent_of_the_mean_size": 5.1, "mean_absolute_difference_in_changes_between_members_as_percent_of_their_mean_size": 325.0}}}, {"quantity": "the permittivity between fields of ±1 MV/cm normal to the film", "methods_and_checks": ["DFT in VASP at 0 K, in small ordered cells, from structures that the learned potential PET-MAD proposed. Each functional has its own relaxations. Of the checks against measurements that bear on such cells, r²SCAN+rVV10 passed none and missed 1, as the members' records say. A doped cell is one arrangement in one shape of cell, either of which can decide the sign of a change."], "members": [{"member": "(101)", "note": "As the cell repeats, its added Ga atoms form endless rows of sites under 4.7 Å apart. Since the film keeps the shear of its dopants' order, lengths in its plane differ by up to 1.3% in r²SCAN+rVV10 from those of an unsheared film on that electrode, whose permittivity could differ by tens of percent. Its own record lists a doubt.", "r²SCAN+rVV10": 75.5, "PBEsol": 87.5, "LDA": 75.1}, {"member": "(110)", "note": "As the cell repeats, its added Ga atoms form endless rows of sites under 4.7 Å apart. Since the film keeps the shear of its dopants' order, lengths in its plane differ by up to 1.6% in r²SCAN+rVV10 from those of an unsheared film on that electrode, whose permittivity could differ by tens of percent. Its own record lists a doubt.", "r²SCAN+rVV10": 84.5, "PBEsol": 88.3, "LDA": 78.4}], "agreement": {"margin": 2.4, "all methods": {"on_each_member's_sign": {"agree": 2, "disagree": 0}, "on_each_pair's_order": {"agree": 0, "disagree": 0, "too_close_to_tell": 1}}, "PBEsol against r²SCAN+rVV10": {"on_each_member's_sign": {"agree": 2, "disagree": 0}, "on_each_pair's_order": {"agree": 0, "disagree": 0, "too_close_to_tell": 1}, "mean_difference": 7.9, "mean_absolute_difference_as_percent_of_the_mean_size": 9.9, "mean_absolute_difference_in_changes_between_members_as_percent_of_their_mean_size": 91.1}, "LDA against r²SCAN+rVV10": {"on_each_member's_sign": {"agree": 2, "disagree": 0}, "on_each_pair's_order": {"agree": 1, "disagree": 0}, "mean_difference": -3.25, "mean_absolute_difference_as_percent_of_the_mean_size": 4.1, "mean_absolute_difference_in_changes_between_members_as_percent_of_their_mean_size": 63.3}}}, {"quantity": "the gap, in eV", "methods_and_checks": ["DFT in VASP at 0 K, in small ordered cells, from structures that the learned potential PET-MAD proposed. Each functional has its own relaxations, but for the hybrids and any G₀W₀, which are on the r²SCAN+rVV10 structures. Of the checks against measurements that bear on such cells, HSE06 passed 1 and missed none, as the members' records say. A doped cell is one arrangement in one shape of cell, either of which can decide the sign of a change."], "members": [{"member": "(101)", "note": "As the cell repeats, its added Ga atoms form endless rows of sites under 4.7 Å apart. Since the film keeps the shear of its dopants' order, lengths in its plane differ by up to 1.3% in r²SCAN+rVV10 from those of an unsheared film on that electrode, whose permittivity could differ by tens of percent. Its own record lists a doubt.", "r²SCAN+rVV10": 2.47, "PBEsol": 2.08, "LDA": 2.05, "HSE06": 3.72, "dielectric-dependent hybrid": 3.55}, {"member": "(110)", "note": "As the cell repeats, its added Ga atoms form endless rows of sites under 4.7 Å apart. Since the film keeps the shear of its dopants' order, lengths in its plane differ by up to 1.6% in r²SCAN+rVV10 from those of an unsheared film on that electrode, whose permittivity could differ by tens of percent. Its own record lists a doubt.", "r²SCAN+rVV10": 2.41, "PBEsol": 2.03, "LDA": 1.99, "HSE06": 3.63, "dielectric-dependent hybrid": 3.46}], "agreement": {"margin": 0.02, "all methods": {"on_each_member's_sign": {"agree": 2, "disagree": 0}, "on_each_pair's_order": {"agree": 1, "disagree": 0}}, "PBEsol against r²SCAN+rVV10": {"on_each_member's_sign": {"agree": 2, "disagree": 0}, "on_each_pair's_order": {"agree": 1, "disagree": 0}, "mean_difference": -0.385, "mean_absolute_difference_as_percent_of_the_mean_size": 15.8, "mean_absolute_difference_in_changes_between_members_as_percent_of_their_mean_size": 16.7}, "LDA against r²SCAN+rVV10": {"on_each_member's_sign": {"agree": 2, "disagree": 0}, "on_each_pair's_order": {"agree": 1, "disagree": 0}, "mean_difference": -0.42, "mean_absolute_difference_as_percent_of_the_mean_size": 17.2, "mean_absolute_difference_in_changes_between_members_as_percent_of_their_mean_size": 0.0}, "HSE06 against r²SCAN+rVV10": {"on_each_member's_sign": {"agree": 2, "disagree": 0}, "on_each_pair's_order": {"agree": 1, "disagree": 0}, "mean_difference": 1.23, "mean_absolute_difference_as_percent_of_the_mean_size": 50.6, "mean_absolute_difference_in_changes_between_members_as_percent_of_their_mean_size": 50.0}, "dielectric-dependent hybrid against r²SCAN+rVV10": {"on_each_member's_sign": {"agree": 2, "disagree": 0}, "on_each_pair's_order": {"agree": 1, "disagree": 0}, "mean_difference": 1.06, "mean_absolute_difference_as_percent_of_the_mean_size": 43.6, "mean_absolute_difference_in_changes_between_members_as_percent_of_their_mean_size": 50.0}}}]}